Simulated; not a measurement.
{"formula": "Mg2ZnP2", "space_group": "P3m1", "property": "Seebeck coefficient against doping and temperature", "of": {"carriers": "electrons"}, "method": {"name": "Boltzmann equation at a constant relaxation time, on r²SCAN's bands with spin–orbit coupling", "program": "The DFT code and BoltzTraP2 26.3.1", "known_error": "In our only tests with gaps over 1 eV in r²SCAN, on three oxides and TiCoSb, whose gaps reach 2.2 eV, it fell short of all 14 measured coefficients, typically by a third."}, "notes": ["BoltzTraP2 interpolated the bands from 503 k-points that symmetry leaves distinct, and misses further points near the edges by about 2 meV.", "Each mass is that of one parabolic band with as many electrons and the same conductivity or Seebeck coefficient.", "The values without an axis are for grains of all orientations side by side.", "While one sign of carrier conducts, the coefficient depends on how the relaxation time changes with energy, and not on its length. The second set of values has scattering in proportion to the density of states, which in doped crystals missed measurements by more, nearly always falling short, and sometimes had the wrong sign.", "Doping only moves the Fermi level in the static crystal's bands, which is crude at 10²¹ per cm³. Phonon drag and polarons are left out, and whether the crystal can be so doped or so heated isn't calculated.", "The remaining notes are on the crystal's structure and ground state.", "The gap in r²SCAN is typically 20 to 30% too narrow, by our tests."], "structure": {"cell": {"a": 4.015, "c": 6.551}, "sites": [["Mg", "1a", 0, 0, 0], ["Mg", "1b", "1/3", "2/3", 0.3596], ["Zn", "1c", "2/3", "1/3", 0.7272], ["P", "1a", 0, 0, 0.6099], ["P", "1c", "2/3", "1/3", 0.1335]], "relaxed_in": "r²SCAN", "starting_structure": "a calculated one from the Materials Project"}, "values": {"net_doping_per_cm3": [1e+18, 1e+19, 1e+20, 1e+21], "seebeck_coefficient_microvolt_per_K": {"300 K": [-492, -296, -123, -44], "600 K": [-590, -392, -206, -81], "900 K": [-653, -456, -265, -112]}, "seebeck_coefficient_with_scattering_by_density_of_states_microvolt_per_K": {"300 K": [-438, -245, -83, -19], "600 K": [-527, -330, -144, -38], "900 K": [-582, -384, -194, -62]}, "seebeck_coefficient_by_axis_microvolt_per_K": {"a": {"300 K": [-494, -299, -127, -49], "600 K": [-598, -401, -215, -87], "900 K": [-664, -467, -275, -118]}, "c": {"300 K": [-486, -291, -116, -22], "600 K": [-570, -373, -183, -52], "900 K": [-622, -425, -232, -85]}}, "conductivity_over_relaxation_time_1e18_per_ohm_m_s": {"300 K": [0.1, 1.0, 9.7, 74], "600 K": [0.093, 0.93, 9.0, 73], "900 K": [0.086, 0.85, 8.3, 71]}, "conductivity_over_relaxation_time_by_axis_1e18_per_ohm_m_s": {"a": {"300 K": [0.1, 1.0, 10, 91], "600 K": [0.099, 0.99, 9.8, 90], "900 K": [0.095, 0.95, 9.4, 87]}, "c": {"300 K": [0.097, 0.96, 8.9, 41], "600 K": [0.081, 0.81, 7.5, 40], "900 K": [0.066, 0.66, 6.2, 38]}}, "undoped_seebeck_coefficient_microvolt_per_K": {"900 K": -402}, "undoped_seebeck_coefficient_with_scattering_by_density_of_states_microvolt_per_K": {"900 K": -422}, "undoped_seebeck_coefficient_by_axis_microvolt_per_K": {"a": {"900 K": -556}, "c": {"900 K": -91}}, "undoped_conductivity_over_relaxation_time_1e18_per_ohm_m_s": {"900 K": 0.0029}, "undoped_conductivity_over_relaxation_time_by_axis_1e18_per_ohm_m_s": {"a": {"900 K": 0.003}, "c": {"900 K": 0.0029}}, "undoped_carriers_of_each_sign_per_cm3": {"900 K": 2.4e+16}, "fermi_level_above_the_conduction_band_bottom_eV": {"300 K": [-0.08, -0.02, 0.07, 0.29], "600 K": [-0.22, -0.1, 0.04, 0.28], "900 K": [-0.39, -0.21, -0.02, 0.26]}, "conductivity_mass_in_electron_masses": {"300 K": [0.28, 0.28, 0.29, 0.38], "600 K": [0.3, 0.3, 0.31, 0.39], "900 K": [0.33, 0.33, 0.34, 0.4]}, "seebeck_mass_in_electron_masses": {"300 K": [0.99, 0.99, 1.0, 1.5], "600 K": [1.1, 1.1, 1.1, 1.4], "900 K": [1.2, 1.2, 1.2, 1.4]}, "highest_power_factor_over_relaxation_time_1e10_W_per_m_K2_s": {"300 K": 15, "600 K": 48, "900 K": 90}, "doping_at_that_power_factor_per_cm3": {"300 K": 9e+19, "600 K": 8e+20, "900 K": 8e+20}, "seebeck_coefficient_at_that_power_factor_microvolt_per_K": {"300 K": -133, "600 K": -91, "900 K": -125}, "with_a_coefficient_of_at_least_100_microvolt_per_K": {"highest_power_factor_over_relaxation_time_1e10_W_per_m_K2_s": {"600 K": 48}, "doping_at_that_power_factor_per_cm3": {"600 K": 6e+20}, "seebeck_coefficient_at_that_power_factor_microvolt_per_K": {"600 K": -101}}, "gap_of_these_bands_eV": 1.36}, "ground_state": {"method": "r²SCAN", "program": "dft", "energy_above_hull_meV_per_atom": 15, "magnetic_order": "none"}, "notes_on_the_results": {"notes": ["The bands have a gap of 1.36 eV, against a gap of 1.37 eV without spin–orbit coupling.", "Within 0.3 eV of their bottom, the conduction bands have minima at a point near k = (0.44, 0, 0.35) (6 valleys) and at K (2 valleys, 0.26 eV higher). Here k is in the reciprocal axes of the conventional cell. Valleys with a barrier of under 15 meV between them count as one.", "The undoped values hang on the gap, and the coefficient above all on the assumption that electrons and holes have the same relaxation time. At 900 K they hold only for a perfect crystal, since a real one's defects can outnumber so few carriers. At 300 and 600 K the gap is too wide for the sums to give them.", "The highest power factor is sought among the dopings of 10¹⁷ to 10²¹ per cm³ that give the coefficient the carriers' own sign, and leave the Fermi level within 0.5 eV of the gap. At 600 K its coefficient is under 100 μV/K in size, so the carriers' own conduction of heat would leave a poor thermoelectric."]}, "run_times": {"this_property": ["r²SCAN+SOC single point with band energies, 2 runs (5 atoms, 144 k-points): 10 s (bands at 57 k-points) and 14 s (bands at 54 k-points) on 4 vCPUs (AMD EPYC).", "r²SCAN+SOC single point with band energies, 2 runs (5 atoms, 144 k-points): 11 s (bands at 176 k-points) and 17 s (bands at 256 k-points) on 16 vCPUs (AMD EPYC).", "BoltzTraP2, band interpolation and Boltzmann transport (5 atoms, 14 bands, 503 irreducible k-points): 35 s on 4 vCPUs (AMD EPYC).", "BoltzTraP2, band interpolation and search for valleys (5 atoms, 14 bands, 503 irreducible k-points): 32 s on 4 vCPUs (AMD EPYC).", "Together these used 14 vCPU-minutes."]}}